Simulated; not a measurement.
{"formula": "Na2Sn(PO4)2", "space_group": "P-3", "property": "spin–orbit splittings at the band edges", "method": {"name": "r²SCAN with spin–orbit coupling", "program": "dft", "known_error": "In our tests on 11 semiconductors with no atom heavier than tellurium, r²SCAN's split-off energies were typically 5% under the measured ones (in Carrier and Wei, arXiv:cond-mat/0403409), while its gaps are usually too narrow, and its spin splittings have had only one test against measurement (Sakano et al., arXiv:1205.3005)."}, "notes": ["The bands, and so the gap, were made self-consistent with spin–orbit coupling, with no atom moved.", "The crystal has an inversion, which with time reversal keeps every level twofold, so no band's spins are split.", "The remaining notes are on the crystal's structure and ground state.", "The gap in r²SCAN is typically 20 to 30% too narrow, by our tests."], "values": {"r²SCAN_gap_without_the_coupling_eV": 4.69, "r²SCAN_gap_with_the_coupling_eV": 4.69, "valence_top_at": "A", "conduction_bottom_at": "Γ", "valence_spin_splitting_meV": 0, "valence_spin_splitting_coefficient_α_eV_Å": 0, "conduction_spin_splitting_meV": 0, "conduction_spin_splitting_coefficient_α_eV_Å": 0}, "structure": {"cell": {"a": 4.872, "c": 8.428}, "sites": [["Na", "2d", "1/3", "2/3", 0.3518], ["Sn", "1a", 0, 0, 0], ["P", "2d", "1/3", "2/3", 0.7934], ["O", "2d", "1/3", "2/3", 0.6151], ["O", "6g", 0.0446, 0.3567, 0.855]], "relaxed_in": "r²SCAN", "starting_structure": "a guess, made by putting other elements into another crystal's structure, and relaxing or resizing it with learned potentials"}, "ground_state": {"method": "r²SCAN", "program": "dft", "energy_above_hull_meV_per_atom": 0, "magnetic_order": "none"}, "notes_on_the_results": {"notes": ["Without the coupling, neither edge is a threefold level that lies clear of the other bands, so no split-off energy is given."]}, "run_times": {"this_property": ["r²SCAN+SOC single point with band energies (13 atoms, 75 k-points, with a search for the band edges over many further k-points): 8 s on 16 vCPUs (Intel Xeon)."]}}